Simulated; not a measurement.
{"formula": "BaCdOSe", "space_group": "P6_3mc", "property": "relaxed structure and formation energy", "method": {"name": "r²SCAN+rVV10", "program": "dft"}, "notes": ["A learned potential took the relaxation's first steps, and DFT finished it. No distortion of lower symmetry was looked for, except any that an order of spins or orbitals brings, so the crystal may be unstable against one.", "The hull is built from a list of measured and predicted phases of these elements, in the same method. Most of those were relaxed by a learned potential and then loosely by DFT, which in a few left the potential's cell as it was.", "The formation energy is relative to bcc Ba, hcp Cd, O₂ molecules and trigonal Se.", "Our list of phases has no other structure of this formula, so none was compared.", "The gap of an oxide of Zn, Cd, In or tetravalent Sn in r²SCAN+rVV10 is often half the real one."], "values": {"formation_energy_eV_per_atom": -1.895, "energy_above_hull_meV_per_atom": 0, "cohesive_energy_eV_per_atom": 4.17, "band_gap_eV": 2.11, "gap_is_direct": true, "least_direct_gap_eV": 2.11, "density_g_per_cm3": 5.73, "volume_Å3_per_atom": 24.99, "magnetic_order": "none", "dimensions_of_bonding": 3, "is_polar": true, "nearest_neighbours_Å": {"Cd–O": 2.12, "Ba–O": 2.57, "Cd–Se": 2.67}, "neighbours": {"Ba": "3 O at 2.57 Å and 3 Se at 3.50 Å [1 more Se at 3.80 Å]", "Cd": "1 O at 2.12 Å and 3 Se at 2.67 Å [CdOSe₃ tetrahedron]", "O": "1 Cd at 2.12 Å and 3 Ba at 2.57 Å", "Se": "3 Cd at 2.67 Å and 3 Ba at 3.50 Å"}, "shortest_distances_of_other_pairs_Å": {"Ba–Cd": 3.74}, "lowest_mixture_of_other_formulas": [{"formula": "Ba2CdSe3", "space_group": "Pnma", "share_of_atoms": 0.5, "formation_energy_eV_per_atom": -1.869, "structure_is_from": "the Materials Project"}, {"formula": "BaCdO2", "space_group": "Pnma", "share_of_atoms": 0.333, "formation_energy_eV_per_atom": -2.118, "structure_is_from": "the Materials Project"}, {"formula": "CdO", "space_group": "Fm-3m", "share_of_atoms": 0.167, "formation_energy_eV_per_atom": -1.313, "structure_is_from": "the Materials Project"}], "energy_above_that_mixture_meV_per_atom": -36}, "structure": {"cell": {"a": 4.292, "c": 12.529}, "sites": [["Ba", "2b", "1/3", "2/3", 0], ["Cd", "2a", 0, 0, 0.2236], ["O", "2a", 0, 0, 0.0545], ["Se", "2b", "1/3", "2/3", 0.3032]], "relaxed_in": "r²SCAN+rVV10", "before_relaxation": {"source": "a calculated one from the Open Quantum Materials Database", "space_group": "P6_3mc", "cell": {"a": 4.307, "c": 12.822}, "sites": [["Ba", "2b", "1/3", "2/3", 0], ["Cd", "2a", 0, 0, 0.2239], ["O", "2a", 0, 0, 0.0566], ["Se", "2b", "1/3", "2/3", 0.3047]]}}, "notes_on_the_results": {"notes": ["Through its 3 O and 3 Se, Ba shares edges with 6 Ba and 3 Cd, and corners with 6 Cd. Through its 1 O and 3 Se, Cd shares edges with 3 Ba, and corners with 6 Ba and 6 Cd (Cd–Se–Cd 107°).", "The relaxed crystal is itself among the listed phases, one from OQMD.", "No moments survive from a start with parallel spins.", "The band gap is direct, at Γ."], "on_the_method": {"known_error": "On compounds with a large volume per atom in our tests, it missed measured formation enthalpies by 0.06 eV per atom and volumes by 1.7% on average. Its competing phases and elements may have used any of our builds. Put on one zero, their energies agreed within 0.13 meV per atom in nine of ten, but about one magnetic run in fifty ended in another state."}}, "run_times": {"relaxation_and_ground_state": ["The learned potential PET-MAD, first guess at the structure, which DFT may not use (8 atoms): 13 s on 4 vCPUs (Intel Xeon).", "r²SCAN+rVV10 single point, 2 runs (8 atoms): 8 s (243 k-points) and 24 s (54 k-points, spin-polarised) on 4 vCPUs.", "r²SCAN+rVV10 relaxation (8 atoms, 54 k-points, 5 steps): 31 s on 4 vCPUs (Intel Xeon).", "r²SCAN+rVV10 single point with band energies, 2 runs (8 atoms, 54 k-points): 7 s (bands at 3 k-points) and 32 s (bands at 48 k-points) on 4 vCPUs.", "Together these used 7.7 vCPU-minutes."]}}